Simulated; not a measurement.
{"formula": "CuSbS2", "space_group": "C2/c", "property": "electric field gradients and quadrupole couplings", "method": {"name": "r²SCAN+rVV10", "program": "dft", "known_error": "In our tests on 74 crystals, 83 quadrupole couplings of various elements lay typically 10% from the measured ones, and within 25% four times in five, though small ones can be far off."}, "notes": ["The gradients are for atoms at rest. Vzz is the tensor's principal value of largest size. A coupling is the size of eQVzz/h, for the isotope's tabulated quadrupole moment Q (Stone, IAEA, INDC(NDS)-0833, 2021). A site's number counts its element's sites in the structure's order.", "Spin–orbit coupling is left out, which can move the gradients at and beside Sb. In our tests it moved some heavy elements' by next to nothing, and Bi's in Bi₂Se₃ by over half.", "The remaining notes are on the crystal's structure and ground state.", "r²SCAN+rVV10 puts Cu's and Ag's filled d levels too high, so such a compound's gap is typically 0.6 to 1.1 eV too narrow, and can close."], "structure": {"cell": {"a": 18.972, "b": 5.432, "c": 8.691, "beta": 113.89}, "sites": [["Cu", "4a", 0, 0, 0], ["Cu", "4b", 0, 0.5, 0], ["Sb", "8f", 0.1726, 0.1206, 0.243], ["S", "8f", 0.0771, 0.2507, 0.9548], ["S", "8f", 0.2235, 0.4648, 0.8501]], "relaxed_in": "r²SCAN+rVV10", "starting_structure": "a calculated one from the Alexandria database"}, "values": {"sites": {"Cu1": {"Vzz_1e21_V_per_m2": -10.4, "asymmetry": 0.46, "Vzz_axis": "towards a neighbouring S", "isotope": "63Cu", "quadrupole_coupling_size_MHz": 55.5, "highest_NQR_line_MHz": 28.7}, "Cu2": {"Vzz_1e21_V_per_m2": -9.41, "asymmetry": 0.33, "Vzz_axis": "towards a neighbouring S", "isotope": "63Cu", "quadrupole_coupling_size_MHz": 50.1, "highest_NQR_line_MHz": 25.5}, "Sb": {"Vzz_1e21_V_per_m2": -23.3, "asymmetry": 0.14, "isotope": "121Sb", "quadrupole_coupling_size_MHz": 306, "highest_NQR_line_MHz": 91.3}, "S1": {"Vzz_1e21_V_per_m2": 7.76, "asymmetry": 0.32, "isotope": "33S", "quadrupole_coupling_size_MHz": 13.0, "highest_NQR_line_MHz": 6.62}, "S2": {"Vzz_1e21_V_per_m2": -13.3, "asymmetry": 0.76, "isotope": "33S", "quadrupole_coupling_size_MHz": 22.3, "highest_NQR_line_MHz": 12.2}}}, "ground_state": {"method": "r²SCAN+rVV10", "program": "dft", "energy_above_hull_meV_per_atom": 158, "magnetic_order": "none"}, "notes_on_the_results": {"notes": ["By Löwdin's projections, Cu1's d orbitals hold 9.76 electrons, and dxy + dx²−y² − (dxz + dyz)/2 − dz² is +0.16, with z along the axis of Vzz; Cu2's d orbitals hold 9.78 electrons, and dxy + dx²−y² − (dxz + dyz)/2 − dz² is +0.16, with z along the axis of Vzz. These counts move charge from anions to cations, so they compare only between sites with like neighbours, and to about 0.03 electron. A positive imbalance makes Vzz more positive, but uneven p orbitals, which aren't counted, often outweigh it.", "The remaining notes are on the crystal's structure and ground state.", "The crystal's relaxation began in space group P-1 with 16 atoms in the primitive cell, and ended within 0.03 Å of the higher symmetry of space group C2/c.", "Another structure of this formula, a measured one (COD 9009503) in space group Pnma, lies 156 meV per atom below the crystal."]}, "run_times": {"this_property": ["r²SCAN+rVV10 single point with electric field gradients (16 atoms, 112 k-points): 27 s on 16 vCPUs (Intel Xeon).", "r²SCAN+rVV10 single point (16 atoms, 112 k-points): 19 s on 16 vCPUs (AMD EPYC).", "Together these used 12 vCPU-minutes."]}}